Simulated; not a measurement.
{"formula": "Sr2Cu3O5", "space_group": "Immm", "property": "relaxed structure and formation energy", "method": {"name": "r²SCAN", "program": "dft", "known_error": "On oxides and halides in our tests, it missed measured formation enthalpies by 0.07 eV per atom and volumes by 1% on average. Its competing phases and elements may have used one too. Put on one zero, their energies agreed within 0.13 meV per atom in nine of ten, but about one magnetic run in fifty ended in another state."}, "notes": ["A learned potential took the relaxation's first steps, and DFT finished it. No distortion of lower symmetry was looked for, except any that an order of spins or orbitals brings, so the crystal may be unstable against one.", "The hull is built from a list of measured and predicted phases of these elements, in the same method. Most of those were relaxed by a learned potential and then loosely by DFT, which in a few left the potential's cell as it was.", "In our tests the cohesive energies of 22 transition metals missed by 0.4 eV per atom on average, and a compound carries its elements' errors in proportion.", "A label such as Cu1 counts that element's sites, in the structure's order.", "The formation energy is relative to fcc Sr (ferromagnetic in r²SCAN, unlike the real metal; the moments lower that metal by about 8 meV per Sr atom), fcc Cu and O₂ molecules.", "A real form can lie above another if it is made at high pressure or temperature. DFT can also misrank two forms, as r²SCAN puts rutile above anatase, and hcp Co above bcc.", "Its gap is called direct or indirect in the zone of the magnetic cell, which is twice as large as the crystal's primitive cell and folds its bands.", "r²SCAN can choose the wrong magnetic order, or give one to a crystal that really has none."], "caution": "Some of these results are doubtful; see the notes after them.", "values": {"formation_energy_eV_per_atom": -1.661, "energy_above_hull_meV_per_atom": 46, "cohesive_energy_eV_per_atom": 4.61, "band_gap_eV": 0.49, "gap_is_direct": false, "least_direct_gap_eV": 0.66, "density_g_per_cm3": 5.99, "volume_Å3_per_atom": 12.36, "magnetic_order": "antiferromagnetic", "kind_of_order_is_decided_in_this_method": true, "net_moment_μB_per_formula_unit": 0.0, "dimensions_of_bonding": 3, "is_polar": false, "nearest_neighbours_Å": {"Cu–O": 1.93, "Sr–O": 2.59}, "neighbours": {"Sr": "8 O (4 at 2.59, 2 at 2.60 and 2 at 2.69 Å) [SrO₈ cube]", "Cu1": "4 O (2 at 1.93 and 2 at 1.95 Å) [CuO₄ square]", "Cu2": "5 O (2 at 1.95, 1 at 1.99 and 2 at 2.16 Å) [CuO₅ trigonal bipyramid]", "O1": "2 Cu at 1.95 Å (180° apart) and 4 Sr at 2.60 Å", "O2": "2 Cu at 1.93 and 1.99 Å (180° apart) and 4 Sr at 2.59 Å", "O3": "4 Cu (2 at 1.95 and 2 at 2.16 Å) and 2 Sr at 2.69 Å"}, "shortest_distances_of_other_pairs_Å": {"Cu–Cu": 2.96, "Sr–Cu": 3.25, "Sr–Sr": 3.41}, "lowest_mixture_of_other_formulas": [{"formula": "SrCuO2", "space_group": "Cmcm", "share_of_atoms": 0.8, "formation_energy_eV_per_atom": -1.941, "structure_is_from": "the Materials Project"}, {"formula": "CuO", "space_group": "C2/c", "share_of_atoms": 0.2, "formation_energy_eV_per_atom": -0.771, "structure_is_from": "the Materials Project"}], "energy_above_that_mixture_meV_per_atom": 46}, "structure": {"cell": {"a": 3.408, "b": 3.902, "c": 18.588}, "sites": [["Sr", "4i", 0, 0, 0.3941], ["Cu", "2a", 0, 0, 0], ["Cu", "4i", 0, 0, 0.2112], ["O", "2d", 0.5, 0, 0.5], ["O", "4i", 0, 0, 0.104], ["O", "4j", 0.5, 0, 0.2823]], "relaxed_in": "r²SCAN", "before_relaxation": {"source": "a calculated one from the Materials Project", "space_group": "Immm", "cell": {"a": 3.46, "b": 3.952, "c": 18.699}, "sites": [["Sr", "4i", 0, 0, 0.3942], ["Cu", "2a", 0, 0, 0], ["Cu", "4i", 0, 0, 0.2121], ["O", "2d", 0.5, 0, 0.5], ["O", "4i", 0, 0, 0.1038], ["O", "4j", 0.5, 0, 0.2808]]}}, "notes_on_the_results": {"notes": ["Through its 8 O, Sr shares faces with 2 Sr, edges with 3 Sr and 9 Cu, and corners with 6 Sr and 2 Cu. Through its 4 O, Cu1 shares edges with 8 Sr, and corners with 4 Cu (Cu–O–Cu 180°). Through its 5 O, Cu2 shares edges with 5 Sr and 4 Cu, and corners with 2 Sr and 5 Cu (Cu–O–Cu 104 to 180°).", "Another structure of this formula, one from the Materials Project in space group Cmmm, lies 38 meV per atom below the crystal. That structure has a formation energy of −1.699 eV per atom and 13.2 Å³ per atom, and is listed with 10 atoms in its primitive cell. On its own mesh of k-points, that structure's gap is 0.7 eV in r²SCAN (a full calculation may find another magnetic order, and a gap that differs by about 1 eV). The Materials Project or the COD lists a sample in that space group.", "The relaxed crystal is itself among the listed phases, one from the Materials Project, and the Materials Project or the COD lists a sample in its space group.", "Without a U, the gap in r²SCAN of a compound with moments on an open d shell can be several times too narrow."]}, "run_times": {"relaxation_and_ground_state": ["r²SCAN single point, 8 runs (10 atoms): from 7 s (80 k-points, spin-polarised) to 50 s (400 k-points, spin-polarised, light settings) on 4 vCPUs, summing to 4.6 min.", "r²SCAN single point, 9 runs (spin-polarised): from 8 s (20 atoms, 128 k-points, light settings) to 46 s (20 atoms, 196 k-points) on 16 vCPUs, summing to 2.3 min.", "r²SCAN relaxation, 4 runs (spin-polarised): from 15 s (20 atoms, 96 k-points, 6 steps) to 26 s (10 atoms, 720 k-points, 7 steps) on 16 vCPUs (AMD EPYC), summing to 78 s.", "r²SCAN single point, 2 runs (20 atoms, spin-polarised, light settings): 24 s (128 k-points) and 34 s (200 k-points) on 16 vCPUs.", "r²SCAN single point with band energies, 3 runs (20 atoms, 196 k-points, spin-polarised): from 41 s (bands at 50 k-points) to 70 s (bands at 212 k-points) on 16 vCPUs, summing to 3.0 min.", "Together these used 2.3 vCPU-hours."]}}